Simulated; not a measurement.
{"formula": "Rb2HgCl4", "space_group": "P2_1/m", "property": "relaxed structure and formation energy", "method": {"name": "r²SCAN+rVV10", "program": "dft"}, "notes": ["A learned potential took the relaxation's first steps, and DFT finished it. No distortion of lower symmetry was looked for, except any that an order of spins or orbitals brings, so the crystal may be unstable against one.", "The values with spin–orbit coupling rest on a further run, with no atom moved. All the others leave it out.", "The hull is built from a list of measured and predicted phases of these elements, in the same method. Most of those were relaxed by a learned potential and then loosely by DFT, which in a few left the potential's cell as it was.", "A label such as Rb1 counts that element's sites, in the structure's order.", "The formation energy is relative to bcc Rb, solid Hg and Cl₂ molecules.", "The gap of a halide in r²SCAN+rVV10 is typically 25 to 35% too narrow, by our tests."], "structure": {"cell": {"a": 7.32, "b": 7.103, "c": 9.1, "beta": 109.12}, "sites": [["Rb", "2e", 0.2132, 0.25, 0.0541], ["Rb", "2e", 0.2639, 0.25, 0.5671], ["Hg", "2e", 0.7642, 0.25, 0.2014], ["Cl", "2e", 0.5756, 0.25, 0.3819], ["Cl", "2e", 0.5837, 0.25, 0.9165], ["Cl", "4f", -0.0115, 0.0113, 0.7363]], "relaxed_in": "r²SCAN+rVV10", "before_relaxation": {"source": "a calculated one from the Open Quantum Materials Database", "space_group": "P2_1/m", "cell": {"a": 7.651, "b": 7.371, "c": 9.169, "beta": 108.24}, "sites": [["Rb", "2e", 0.2121, 0.25, 0.0556], ["Rb", "2e", 0.2587, 0.25, 0.5622], ["Hg", "2e", 0.7546, 0.25, 0.1947], ["Cl", "2e", 0.5657, 0.25, 0.3741], ["Cl", "2e", 0.569, 0.25, 0.9153], ["Cl", "4f", 0.0074, 0.0054, 0.7427]]}}, "values": {"formation_energy_eV_per_atom": -1.675, "energy_above_hull_meV_per_atom": 37, "cohesive_energy_eV_per_atom": 2.77, "band_gap_eV": 3.19, "gap_is_direct": true, "least_direct_gap_eV": 3.19, "density_g_per_cm3": 3.81, "volume_Å3_per_atom": 31.94, "magnetic_order": "none", "formation_energy_with_spin_orbit_eV_per_atom": -1.675, "band_gap_with_spin_orbit_eV": 3.18, "least_direct_gap_with_spin_orbit_eV": 3.18, "dimensions_of_bonding": 3, "is_polar": false, "nearest_neighbours_Å": {"Hg–Cl": 2.47, "Rb–Cl": 3.25}, "neighbours": {"Rb1": "8 Cl (6 at 3.28 to 3.34 and 2 at 3.83 Å) and 1 Hg at 3.81 Å [1 more Cl at 4.36 Å]", "Rb2": "8 Cl at 3.25 to 3.72 Å", "Hg": "4 Cl (1 at 2.47, 1 at 2.49 and 2 at 2.52 Å) [HgCl₄ tetrahedron, angles 95 to 118°]", "Cl1": "1 Hg at 2.47 Å and 4 Rb (1 at 3.25, 1 at 3.28 and 2 at 3.72 Å)", "Cl2": "1 Hg at 2.49 Å and 4 Rb (1 at 3.27, 1 at 3.34 and 2 at 3.83 Å)", "Cl3": "1 Hg at 2.52 Å and 4 Rb at 3.29 to 3.37 Å"}, "lowest_mixture_of_other_formulas": [{"formula": "Rb4HgCl6", "space_group": "R-3c", "share_of_atoms": 0.524, "formation_energy_eV_per_atom": -1.927, "structure_is_by_analogy": true}, {"formula": "RbHgCl3", "space_group": "Pnma", "share_of_atoms": 0.476, "formation_energy_eV_per_atom": -1.474, "structure_is_by_analogy": true}], "energy_above_that_mixture_meV_per_atom": 37}, "notes_on_the_results": {"notes": ["Another structure of this formula, one built by analogy with a form of K₂HgCl₄, in space group Pbam, lies 12 meV per atom below the crystal. That structure has a formation energy of −1.687 eV per atom and 30.8 Å³ per atom, and is listed with 14 atoms in its primitive cell. On its own mesh of k-points, that structure's gap is 2.9 eV in r²SCAN+rVV10.", "No moments survive from a start with parallel spins.", "The band gap is direct, at Γ."], "on_the_method": {"known_error": "On compounds with a large volume per atom in our tests, it missed measured formation enthalpies by 0.06 eV per atom and volumes by 1.7% on average. Its competing phases and elements may have used any of our builds. Put on one zero, their energies agreed within 0.13 meV per atom in nine of ten, but about one magnetic run in fifty ended in another state."}}, "run_times": {"relaxation_and_ground_state": ["The learned potential PET-MAD, first guess at the structure, which DFT may not use (14 atoms): 14 s on 4 vCPUs (AMD EPYC).", "r²SCAN+rVV10 single point, 2 runs (14 atoms): 11 s (18 k-points) and 21 s (24 k-points, spin-polarised) on 4 vCPUs (Intel Xeon).", "r²SCAN+rVV10 single point (14 atoms, 100 k-points): 9 s on 16 vCPUs (Intel Xeon).", "r²SCAN+rVV10 relaxation (14 atoms, 24 k-points, 6 steps): 13 s on 16 vCPUs (Intel Xeon).", "r²SCAN+rVV10 single point with band energies, 2 runs (14 atoms, 24 k-points): 10 s (bands at 20 k-points) and 12 s (bands at 75 k-points) on 16 vCPUs (Intel Xeon).", "r²SCAN+rVV10+SOC single point with band energies (14 atoms, 18 k-points, bands at 13 k-points): 28 s on 16 vCPUs (Intel Xeon).", "Together these used 22 vCPU-minutes."]}}